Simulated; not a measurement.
{"fragment": "Al(CH3CH(CH2)CH3)3", "formula": "AlC12H27", "abbreviations": {"CH3CH(CH2)CH3": "isobutyl, C4H9"}, "face": "Al₃Ta(110)", "about": "Part of a network of reactions for the thermal atomic layer deposition of Al3Ta on itself. The slab was cut from the crystal at rev-vdW-DF2's lattice (a = 3.846, c = 8.550 Å), and is 8.1 Å thick, with its lowest 57% of atoms held and Al outermost. In rev-vdW-DF2 it had the lowest surface energy of 23 endings of 9 low-index faces that aren't polar, each in its smallest cell, at chemical potentials midway between those of the film's equilibria with its two neighbouring solids. In rev-vdW-DF2's tests of this slab with Cl, CO and an adatom, a finer k-mesh than the energies' moved an energy of adsorption by up to 0.01 eV (0.7%), a wider cell (where the site was the same) by 0.01 eV (0.6%), and more held layers by 0.04 eV (2.3%), where the percentages are of those energies' mean size.", "method": "Plane-wave PAW DFT. rev-vdW-DF2 made the structures and vibrations, from starts that learned potentials proposed, and r²SCAN+rVV10, optB88-vdW and RPBE are single points on those structures. optB88-vdW is close kin to rev-vdW-DF2, so their agreement shows little, and RPBE has no dispersion, so it binds large fragments too weakly. A star marks what is adsorbed. Each fragment is alone in its cell on a clean face, where a film that grows is crowded and rough. Energies are electronic, with no zero-point energy unless they say so. The slab is Al88Ta24, with its lowest 64 atoms held, in a cell of 1.86 nm² by 27.5 Å, with a dipole correction. Its k-mesh is 2×2 shifted for structures and 3×3 shifted for energies, which are extrapolated from a Gaussian smearing of 0.2 eV. Each energy had a search for lower electronic states. rev-vdW-DF2's also tested for a magnet, and the other methods have spin only where it found one. Free molecules and solids were relaxed in rev-vdW-DF2 too, in cells and meshes of their own, and each method has one cutoff for them and the slab. Atoms count as bonded within 1.22 times the sum of their covalent radii plus 0.1 Å, and hollows of different stacking aren't told apart. Wavenumbers are with the slab held still, so by the reduced mass the stretch of a bond to one of its atoms is too low, by up to about half where that atom is much the lighter.", "search": "The learned potential PET-MAD relaxed 112 starts, which were made by bringing the free molecule down onto the face, and as that could put its centre on the slab, 72 more that were docked. It then tried 96 changes to the lowest. Another learned potential relaxed 144 more starts. DFT relaxed 4 of the proposed structures.", "known_errors": ["Against 9 binding energies of H, O and small molecules on Ru, Rh and Ir, derived from measurements, the mean absolute error was 0.33 eV (29% of the mean size) in rev-vdW-DF2, 0.49 (43%) in r²SCAN+rVV10, 0.33 (29%) in optB88-vdW and 0.29 (25%) in RPBE. In rev-vdW-DF2, all of them were too strong. RPBE's error is mostly that of NH₃ and two alkanes, which it binds too weakly or not at all. In rev-vdW-DF2, 7 differences between them of over 0.2 eV (0.61 on average) were 25% off, and 100% had the right sign. So rev-vdW-DF2 missed our pass mark (0.2 eV and 25%, with differences under 50% off and 85% right in sign). Trends between faces are barely tested. No measured case had a halogen, a precursor or a large ligand, or was on Mo or a compound.", "In all 26 whole reactions that were checked against tabulated enthalpies (of metal halides, carbonyls and RuO₄), all four methods put the way from the gaseous precursor to the film too far uphill, by a mean 1.6 to 1.9 eV a molecule (47% to 57% of the mean size). Their spread doesn't show this error, and how it's shared among the steps is unknown.", "A random 75 early fragments were searched again, about three times as hard and from another seed. In rev-vdW-DF2 that found a state over 0.1 eV lower (3% of a mean formation energy) in 6 of them, by at most 0.8 eV. The larger ones among them had had about 50 to 65 starts on PET-MAD, where later ones have 112."], "adsorption_energy_eV": {"reaction": "Al(CH3CH(CH2)CH3)3(g) → Al(CH3CH(CH2)CH3)3*", "rev-vdW-DF2": -1.21, "r²SCAN+rVV10": -1.31, "optB88-vdW": -1.28, "RPBE": 0.48, "range": "1.79 eV, 167% of their mean size (0.10 eV without RPBE)", "signs": "differ, but only by RPBE's"}, "formation_energy_eV": {"reaction": "Al(solid) + 12 CH4(g) → Al(CH3CH(CH2)CH3)3* + 10.5 H2(g)", "rev-vdW-DF2": 6.6, "r²SCAN+rVV10": 7.46, "optB88-vdW": 6.3, "RPBE": 10.13, "range": "3.83 eV, 50% of their mean size (1.16 eV without RPBE)", "signs": "agree"}, "desorption": {"about": "Whole, by detailed balance with an ideal gas, assuming that every collision sticks with no barrier, on 15 sites a nm². It may react sooner. The adsorbate's atoms vibrate harmonically on a rigid slab, with imaginary modes and those under 50 cm⁻¹ raised to that, which understates the entropy of what is loosely bound.", "°C": [200, 300, 400], "rev-vdW-DF2_zero_point_change_on_adsorbing_eV": 0.01, "free_energy_of_adsorption_at_10_Pa_eV": {"rev-vdW-DF2": [0.3, 0.6, 0.9], "r²SCAN+rVV10": [0.2, 0.5, 0.8], "optB88-vdW": [0.23, 0.53, 0.83]}, "log10_rate_constant_per_s": {"rev-vdW-DF2": [6.9, 9.0, 10.5], "r²SCAN+rVV10": [5.8, 8.1, 9.7], "optB88-vdW": [6.2, 8.4, 9.9], "range": [1.1, 0.9, 0.8]}, "unbound_at_this_structure_or_too_weakly_bound_for_a_rate_in": ["RPBE"]}, "in_rev-vdW-DF2": {"bonded": "Al to 2 Al and 1 Ta; C to 1 Al", "bonds_to_the_slab_Å": {"Al1–Al(s)": [2.69, 3.04], "Al1–Ta(s)": [3.11], "C15–Al(s)": [2.23]}, "own_bonds_Å": {"Al1–C2": 2.03, "C2–C5": 1.54, "C5–C7": 1.53, "C5–C11": 1.53, "Al1–C15": 2.25, "C15–C18": 1.54, "C18–C20": 1.53, "C18–C24": 1.53, "Al1–C28": 2.02, "C28–C31": 1.54, "C31–C33": 1.53, "C31–C37": 1.53}, "bader_charge_e": -0.55, "bader_charges_e": {"Al1": 1.83, "C2": -0.64, "C5": 0.09, "C7": 0.02, "C11": 0.02, "C15": -0.85, "C18": 0.09, "C20": 0.01, "C24": 0.02, "C28": -0.66, "C31": 0.08, "C33": 0.02, "C37": 0.03}, "work_function_eV": {"clean": 4.01, "with_it": 3.83}, "d_band_centre_of_the_bonded_atoms_when_clean_eV": 0.47, "largest_move_of_a_slab_atom_Å": 0.18, "wavenumbers_cm-1": "25 33 44 52 60 66 73 77 88 94 112 116 138 154 174 185 197 227 240 245 251 255 276 286 301 323 341 361 373 386 395 411 420 495 549 576 585 623 663 800 808 813 894 899 903 920 929 931 938 942 945 990 993 1000 1025 1045 1057 1136 1138 1145 1147 1152 1173 1179 1199 1203 1282 1291 1300 1301 1303 1317 1339 1343 1346 1357 1359 1362 1367 1373 1382 1424 1429 1431 1434 1435 1437 1446 1446 1449 1450 1452 1453 2700 2819 2851 2861 2863 2895 2906 2906 2913 2918 2920 2923 2923 2926 2930 2966 2969 2979 2984 2985 2986 2989 2990 2992 2997 2999 3014", "structure_Å": "Al1 0.00 0.00 1.86; C2 1.89 0.17 2.58; H3 2.51 -0.51 1.96; H4 2.16 1.21 2.25; C5 2.39 0.09 4.03; H6 2.23 -0.94 4.40; C7 3.90 0.37 4.10; H8 4.12 1.39 3.74; H9 4.28 0.28 5.13; H10 4.46 -0.34 3.46; C11 1.63 1.05 4.96; H12 0.56 0.80 5.00; H13 1.72 2.08 4.60; H14 2.03 1.01 5.98; C15 -0.69 -2.08 2.33; H16 -1.63 -1.58 2.63; H17 -1.10 -3.00 1.86; C18 0.04 -2.55 3.61; H19 0.32 -1.65 4.19; C20 1.31 -3.34 3.31; H21 1.83 -3.63 4.23; H22 1.07 -4.26 2.76; H23 2.02 -2.75 2.69; C24 -0.91 -3.37 4.49; H25 -1.22 -4.29 3.96; H26 -1.82 -2.81 4.74; H27 -0.42 -3.67 5.43; C28 -1.31 1.22 2.79; H29 -2.00 1.72 2.09; H30 -0.61 2.02 3.10; C31 -2.12 0.77 4.03; H32 -1.57 -0.02 4.57; C33 -3.48 0.18 3.63; H34 -3.40 -0.65 2.91; H35 -4.03 -0.19 4.51; H36 -4.10 0.96 3.15; C37 -2.34 1.93 5.00; H38 -2.89 2.75 4.50; H39 -2.92 1.62 5.88; H40 -1.38 2.34 5.36; Ta(s) 0.10 0.49 -1.21; Al(s) -0.15 -2.09 0.17; Al(s) -2.32 -0.30 -0.08"}, "doubts": ["Some of these results are doubtful; see the notes after them."], "notes_on_the_results": {"doubts": ["In DFT 3 of its 4 starts didn't stay whole, and the lowest of those became Al(CH3CH(CH2)CH3)2* + CH3CH(CH2)CH3*, so this minimum may be a high and short-lived one, whose energy is no guide to how strongly the face binds it."]}, "run_times": ["a search for a fragment's poses with the learned potential PET-MAD (152 atoms): 2,774 s on 16 vCPUs (AMD EPYC).", "relaxations with a learned potential, and not DFT (152 atoms): 21 s on one shared H100.", "rev-vdW-DF2 relaxation of a slab, 5 runs (112 to 152 atoms): 74 to 877 s each on 16 vCPUs (AMD EPYC, Intel Xeon).", "rev-vdW-DF2 single point on a slab, with a search for lower electronic states, 3 runs (112 to 152 atoms): 42 to 898 s each on 16 vCPUs (AMD EPYC, Intel Xeon).", "r²SCAN+rVV10 single point on a slab, with a search for lower electronic states, 2 runs (112 to 152 atoms): 257 to 1,015 s each on 16 vCPUs (AMD EPYC, Intel Xeon).", "optB88-vdW single point on a slab, with a search for lower electronic states, 2 runs (112 to 152 atoms): 103 to 339 s each on 16 vCPUs (AMD EPYC, Intel Xeon).", "RPBE single point on a slab, with a search for lower electronic states, 2 runs (112 to 152 atoms): 68 to 89 s each on 16 vCPUs (AMD EPYC, Intel Xeon).", "rev-vdW-DF2 force constants of an adsorbate by finite differences in the DFT code, 7 runs (152 atoms): 742 to 3,913 s each on 16 vCPUs (AMD EPYC, Intel Xeon)."]}